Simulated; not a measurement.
{"formula": "Mg30MnSnO32", "space_group": "P4/mmm", "property": "relaxed structure and formation energy", "method": {"name": "r²SCAN+U (U = 1.7 eV on Mn)", "program": "dft", "known_error": "On oxides and halides with a U in our tests, it missed measured formation enthalpies by 0.03 eV per atom and volumes by 1% on average. Its competing phases and elements may have used any of our builds. Put on one zero, their energies agreed within 0.13 meV per atom in nine of ten, but about one magnetic run in fifty ended in another state."}, "notes": ["A learned potential took the relaxation's first steps, and DFT finished it. No distortion of lower symmetry was looked for, except any that an order of spins or orbitals brings, so the crystal may be unstable against one.", "The values with spin–orbit coupling rest on a further run, with no atom moved and the spins started along c. All the others leave it out.", "The hull is built from a list of measured and predicted phases of these elements, in the same method. Most of those were relaxed by a learned potential and then loosely by DFT, which in a few left the potential's cell as it was.", "The energies of the metals with a U, and of O₂, F₂ and Cl₂, each have a shift that is fitted to measured formation enthalpies.", "A label such as Mg1 counts that element's sites, in the structure's order.", "The formation energy is relative to hcp Mg, Mn's fitted energy, grey Sn and O₂'s fitted energy.", "In our tests on oxides, the gap in r²SCAN with a U missed measured ones by 0.5 eV on average, and was about as often too wide as too narrow.", "r²SCAN+U can choose the wrong magnetic order, or give one to a crystal that really has none."], "structure": {"cell": {"a": 8.517, "c": 8.512}, "sites": [["Mg", "1a", 0, 0, 0], ["Mg", "1b", 0, 0, 0.5], ["Mg", "2e", 0, 0.5, 0.5], ["Mg", "2f", 0, 0.5, 0], ["Mg", "4j", 0.2486, 0.2486, 0], ["Mg", "4k", 0.2456, 0.2456, 0.5], ["Mg", "8s", 0.2493, 0, 0.2495], ["Mg", "8t", 0.2441, 0.5, 0.2465], ["Mn", "1c", 0.5, 0.5, 0], ["Sn", "1d", 0.5, 0.5, 0.5], ["O", "2g", 0, 0, 0.2493], ["O", "2h", 0.5, 0.5, 0.235], ["O", "4i", 0, 0.5, 0.2477], ["O", "4l", 0.248, 0, 0], ["O", "4m", 0.2464, 0, 0.5], ["O", "4n", 0.2397, 0.5, 0], ["O", "4o", 0.2291, 0.5, 0.5], ["O", "8r", 0.2504, 0.2504, 0.2501]], "relaxed_in": "r²SCAN+U (U = 1.7 eV on Mn)", "before_relaxation": {"source": "a calculated one from the Materials Project", "space_group": "P4/mmm", "cell": {"a": 8.621, "c": 8.618}, "sites": [["Mg", "1a", 0, 0, 0], ["Mg", "1b", 0, 0, 0.5], ["Mg", "2e", 0, 0.5, 0.5], ["Mg", "2f", 0, 0.5, 0], ["Mg", "4j", 0.249, 0.249, 0], ["Mg", "4k", 0.2457, 0.2457, 0.5], ["Mg", "8s", 0.2495, 0, 0.2495], ["Mg", "8t", 0.2444, 0.5, 0.2464], ["Mn", "1c", 0.5, 0.5, 0], ["Sn", "1d", 0.5, 0.5, 0.5], ["O", "2g", 0, 0, 0.2495], ["O", "2h", 0.5, 0.5, 0.2355], ["O", "4i", 0, 0.5, 0.2478], ["O", "4l", 0.2483, 0, 0], ["O", "4m", 0.2466, 0, 0.5], ["O", "4n", 0.2399, 0.5, 0], ["O", "4o", 0.2299, 0.5, 0.5], ["O", "8r", 0.2507, 0.2507, 0.2502]]}}, "values": {"formation_energy_eV_per_atom": -2.896, "energy_above_hull_meV_per_atom": 69, "band_gap_eV": 2.13, "density_g_per_cm3": 3.8, "volume_Å3_per_atom": 9.65, "magnetic_order": "antiferromagnetic", "kind_of_order_is_decided_in_this_method": true, "net_moment_μB_per_formula_unit": 0.0, "formation_energy_with_spin_orbit_eV_per_atom": -2.896, "band_gap_with_spin_orbit_eV": 2.13, "dimensions_of_bonding": 3, "is_polar": false, "nearest_neighbours_Å": {"Mg–O": 1.95, "Mn–O": 2.0, "Sn–O": 2.26}, "neighbours": {"Mg1, Mg2 and Mg4": "6 O at 2.04 to 2.15 Å [MgO₆ octahedron]", "Mg3": "6 O (2 at 1.95, 2 at 2.15 and 2 at 2.16 Å) [MgO₆ octahedron, uneven bonds]", "Mg5, Mg6, Mg7 and Mg8": "6 O at 2.08 to 2.18 Å [MgO₆ octahedron, angles 86 to 97°]", "Mn": "6 O (2 at 2.00 and 4 at 2.22 Å) [MnO₆ octahedron, uneven bonds]", "Sn": "6 O (2 at 2.26 and 4 at 2.31 Å) [SnO₆ octahedron]", "O1, O3, O4, O5 and O8": "6 Mg at 2.08 to 2.16 Å", "O2": "1 Mn at 2.00 Å, 4 Mg at 2.18 Å and 1 Sn at 2.26 Å", "O6": "5 Mg (1 at 2.04, 2 at 2.10 and 2 at 2.14 Å) and 1 Mn at 2.22 Å", "O7": "5 Mg (1 at 1.95, 2 at 2.16 and 2 at 2.17 Å) and 1 Sn at 2.31 Å"}, "shortest_distances_of_other_pairs_Å": {"Mg–Mg": 2.95, "Mg–Mn": 3.03, "Mg–Sn": 3.06}, "lowest_mixture_of_other_formulas": [{"formula": "MgO", "space_group": "Fm-3m", "share_of_atoms": 0.938, "formation_energy_eV_per_atom": -3.047, "structure_is_from": "the Materials Project"}, {"formula": "Mn2SnO4", "space_group": "Imma", "share_of_atoms": 0.055, "formation_energy_eV_per_atom": -1.989, "structure_is_from": "the Materials Project"}, {"formula": "Sn", "share_of_atoms": 0.008}], "energy_above_that_mixture_meV_per_atom": 69}, "notes_on_the_results": {"notes": ["Through its 6 O, each Mg shares edges with 10 to 12 Mg, 0 to 1 Mn and 0 to 1 Sn, and corners with 4 to 6 Mg (Mg–O–Mg 173 to 180°), 0 to 2 Mn and 0 to 2 Sn. Through its 6 O, Mn shares edges with 12 Mg, and corners with 4 Mg and 2 Sn. Through its 6 O, Sn shares edges with 12 Mg, and corners with 4 Mg and 2 Mn.", "No other structure of this formula was found to lie lower.", "The spins lie 8.5 Å or more apart and hardly couple, so they would be paramagnetic at all but the lowest temperatures.", "Occupations of the d shells' natural orbitals, out of 1 for each spin, with U = 1.7 eV on Mn: Mn, majority 1.00 × 4, 0.98 and minority 0.14, 0.09, 0.04 × 2, 0.03.", "Whether the band gap is direct is left open, since the calculated cell, of 128 atoms, is nearly 64 copies of a smaller one, whose bands it folds together."]}, "run_times": {"relaxation_and_ground_state": ["The learned potential PET-OMat, first guess at the structure, which DFT may not use (64 atoms): 11 s on 4 vCPUs (AMD EPYC).", "r²SCAN+U single point, 10 runs (spin-polarised): from 19 s (64 atoms, 3×3×3 k-mesh, light settings) to 60 s (64 atoms, 54 k-points) on 16 vCPUs (Intel Xeon), summing to 6.1 min.", "r²SCAN+U relaxation (64 atoms, 3×3×3 k-mesh, spin-polarised, 4 steps): 53 s on 16 vCPUs (Intel Xeon).", "r²SCAN+U single point with band energies, 4 runs (128 atoms, spin-polarised): from 83 s (3×3×3 k-mesh, bands at 5 k-points) to 4.9 min (3×3×3 k-mesh, bands at 17 k-points) on 16 vCPUs (Intel Xeon), summing to 13 min.", "r²SCAN+U+SOC single point with band energies (128 atoms, 2×2×2 k-mesh, bands at 12 k-points): 9.1 min on 16 vCPUs (Intel Xeon).", "Together these used 7.6 vCPU-hours."]}}